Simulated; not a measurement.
{"formula": "NaCeNiSe3", "space_group": "P2_1/m", "property": "magnetic ground state among collinear orders", "method": {"name": "r²SCAN+rVV10", "program": "dft", "known_error": "On compounds of Ce, Yb and the actinides in our tests, it told rightly whether a magnet has a net moment or is an antiferromagnet in 29 of 41, and gave moments to 30 of 43 that have no magnetic order. Its competing phases and elements may have used any of our builds. Put on one zero, their energies agreed within 0.13 meV per atom in nine of ten, but about one magnetic run in fifty ended in another state."}, "notes": ["The moments are spins alone, and a site's is that within a sphere whose radius is about 0.4 of its atom's shortest bond.", "A label such as Se3 counts that element's sites, in the structure's order.", "The polarisation is averaged over about 0.1 eV.", "Moments that are too large can reverse the polarisation's sign, as they do in iron.", "r²SCAN leaves the 4f electron of trivalent Ce at the Fermi level, which can make an insulator a metal. A partly filled 4f shell has several states in r²SCAN, and a calculation can end in one that is up to 0.1 eV per atom above the lowest.", "In our tests, without rVV10, r²SCAN made most magnetic metals' net moments too large, a few by over half. A weak moment can be several times too large, and even a large one may not be real.", "Without a U, r²SCAN+rVV10 can turn an insulating sulfide or selenide with moments into a metal, as r²SCAN did GaV₄S₈ in our tests, though most such metals had no gap in HSE06 either.", "The moment on Ce is the spin alone, without the orbital moment, which opposes the spin and is usually larger."], "caution": "Some of these results are doubtful; see the notes after them.", "values": {"magnetic_order": "ferromagnetic", "kind_of_order_is_decided_in_this_method": false, "net_moment_μB_per_formula_unit": 2.2, "magnetisation_T": 0.17, "site_moments_μB": {"Ce": 0.72, "Ni": 1.12, "Se3": 0.15}, "spin_polarisation_at_fermi_level_percent": 79, "list_of_orders": [{"order": "spins opposed in none of the Ni–Ni pairs at 2.72 Å, none of the Ce–Ce pairs at 4.29 Å, all at 7.10 Å and none of the Ce–Ni pairs at 3.45 Å", "energy_meV_per_magnetic_atom": -2.2}, {"order": "spins opposed in none of the Ni–Ni pairs at 2.72 Å, all of the Ce–Ce pairs at 4.29 Å, none at 7.10 Å and none of the Ce–Ni pairs at 3.45 Å", "energy_meV_per_magnetic_atom": -1.4}, {"order": "parallel spins", "energy_meV_per_magnetic_atom": 0}, {"order": "Ce opposed to Ni (spins opposed in none of the Ni–Ni pairs at 2.72 Å, none of the Ce–Ce pairs at 4.29 Å, none at 7.10 Å and all of the Ce–Ni pairs at 3.45 Å)", "energy_meV_per_magnetic_atom": 27}, {"order": "spins opposed in all of the Ni–Ni pairs at 2.72 Å, all of the Ce–Ce pairs at 4.29 Å, all at 7.10 Å and all of the Ce–Ni pairs at 3.45 Å", "energy_meV_per_magnetic_atom": 45}]}, "structure": {"cell": {"a": 8.401, "b": 4.084, "c": 9.073, "beta": 100.83}, "sites": [["Na", "2e", 0.1772, 0.25, 0.2115], ["Ce", "2e", 0.671, 0.25, 0.1681], ["Ni", "2e", 0.0807, 0.25, 0.5805], ["Se", "2e", 0.0915, 0.25, 0.8484], ["Se", "2e", 0.5774, 0.25, 0.8381], ["Se", "2e", 0.7958, 0.25, 0.4903]], "relaxed_in": "r²SCAN+rVV10", "starting_structure": "a calculated one from the Alexandria database"}, "ground_state": {"method": "r²SCAN+rVV10", "program": "dft", "energy_above_hull_meV_per_atom": 109}, "notes_on_the_results": {"notes": ["By their coarse meshes of k-points, the list's energies can be several meV off.", "The magnetic order is undecided, since the lowest states are too close to rank with confidence. One of them has opposed spins and no net moment, and the values are for another.", "No state is clearly lower than this one, of those found from 25 collinear starts. The list's distances and energies, per Ce or Ni atom, are from rougher runs with fewer k-points, on the structure relaxed from parallel spins. With the full k-points, and relaxed only where that promised a gain, the best other state lies 0.2 meV per Ce or Ni atom lower. That is so slight that parallel spins are shown by convention. The list leaves out further states, from +1.7 up.", "The majority spin has a gap of 0.67 eV, with the Fermi level within 0.05 eV of its lower edge."]}}